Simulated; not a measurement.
{"formula": "MgZnTe2", "space_group": "Pmc2_1", "property": "band gap", "method": {"name": "HSE06, without phonons or spin–orbit coupling, but for the values that name the coupling", "program": "dft", "known_error": "In our tests on 150 semiconductors to which it gave 1 to 4 eV, HSE06 missed the measured gap by 0.3 eV on average, and was up to about 1 eV too narrow in ionic ones."}, "notes": ["The change that spin–orbit coupling makes to the gap is from HSE06 made self-consistent with it.", "In our tests on 16 gaps under 4 eV, HSE06 with the coupling was 0.2 eV narrower than measured on average, and it can be 1 eV narrower in an ionic crystal."], "values": {"band_gap_eV": 2.59, "gap_type": "direct", "valence_top_at": "Γ", "conduction_bottom_at": "Γ", "least_direct_gap_eV": 2.59, "band_gap_with_spin_orbit_eV": 2.31, "least_direct_gap_with_spin_orbit_eV": 2.31}, "structure": {"cell": {"a": 4.402, "b": 7.691, "c": 7.265}, "sites": [["Mg", "2a", 0, 0.1698, 0], ["Zn", "2b", 0.5, 0.3372, 0.4986], ["Te", "2a", 0, 0.1757, 0.3836], ["Te", "2b", 0.5, 0.3449, 0.8629]], "relaxed_in": "r²SCAN+rVV10", "starting_structure": "a calculated one from the Alexandria database"}, "ground_state": {"method": "r²SCAN+rVV10", "program": "dft", "energy_above_hull_meV_per_atom": 21, "band_gap_eV": 2.17, "band_gap_with_spin_orbit_eV": 1.92, "magnetic_order": "none"}, "run_times": {"this_property": ["HSE06 single point with band energies (8 atoms, 54 k-points, bands at 5 k-points): 21 s on 16 vCPUs (AMD EPYC).", "HSE06 single point (8 atoms, 16 k-points): 9 s on 16 vCPUs (AMD EPYC).", "HSE06+SOC single point (8 atoms, 16 k-points): 51 s on 16 vCPUs (AMD EPYC).", "Together these used 22 vCPU-minutes."]}}